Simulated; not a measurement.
{"molecule": "RuO3F2", "what": "How difluorotrioxoruthenium ionises, takes up an electron and breaks into ions, in the gas", "formula": "F2O3Ru", "about": "Each species is calculated as one molecule in vacuum, in its lowest form found. Molecules are chosen to fill series, and some have never been made.", "series": ["The ions of RuOₙF2, in the gas", "The ions of RuO3Fₙ, in the gas", "Ions by the loss of O from RuOₙF2, in the gas", "Ions by the loss of O from RuO3Fₙ, in the gas", "Ions by the loss of F from RuOₙF2, in the gas"], "method": {"program": "PySCF 2.15.1, with density fitting. Our own code converges most of its orbitals, by direct minimisation, moves the atoms, and does some of its sums in a faster order.", "structures": "Relaxed in ωB97X-D3(BJ) and def2-TZVP (def2-SVP on C and H past 12 atoms), with core potentials beyond Kr, and with diffuse s and p functions for an anion. Differences of its forces gave the harmonic vibrations. Hirshfeld's charges and spins rest on spherical, spin-restricted Hartree–Fock atoms in their ground configurations, with fractional fillings.", "search": "A neutral's shapes, conformers and spins were searched with the learned potential OrbMol-v2, and then with DFT. Each ion was relaxed in its likely spins, first in def2-SVP, from the neutral's structure, from forms that the potential proposed and, with up to 8 atoms, from stretched and bent ones. It's the lowest form that any start reached, even if its bonds changed. Other isomers weren't searched for, and may lie lower.", "energies": "Differences of single points on those structures, with all electrons and scalar relativity (X2C), in x2c-TZVPPall with diffuse s, p and d functions (on H, x2c-TZVPall with a diffuse s). Each electronic state is the lowest found in ωB97X-D3(BJ), and the other methods start from it. Open shells are unrestricted, and so is a singlet where that was found to lower it. The main method is ωB97M-V, whose VV10 term is added after convergence, and B2GP-PLYP is a double hybrid. Each species has the spin that is lowest in ωB97M-V, unless all three other functionals put another lower. PBE0, and r²SCAN more so, tend to spread a hole or an extra electron too widely, which makes such ions too stable. An anion counts only if it holds its electron, in ωB97M-V and at its own structure, since the energy of one that doesn't depends on the basis.", "CCSD(T)": "On BHandHLYP's determinant of the same state, in x2c-QZVPPall with diffuse s to f functions (on H, x2c-TZVPPall with diffuse s and p). The empty orbitals are cut to the natural ones with fillings over about 10⁻⁴, and MP2 adds the rest. The valence is correlated, with the outer core of groups 1 to 12 and the filled d shell of groups 13 and 14. It isn't extrapolated to a complete basis.", "shared_terms": "Every method's value includes the same spin–orbit shift, from two-component X2C with Boettger's screening, in a split-valence basis, with 30% exact and 70% non-collinear Slater exchange, whose spin part is scaled where a transition metal's spin would otherwise change. In tests that scaling itself lowered a state by up to 0.14 eV (2% of an ionisation energy), and which states had it isn't recorded. The shift can also miss much of a degenerate level's lowering, which matters most in small radicals of heavy metals. Adiabatic values and thresholds are for 0 K, with the same unscaled zero-point energies. Vertical ones have none. An affinity is positive where the anion lies below the neutral."}, "checks_against_measurements": ["On 24 measured vertical ionisation energies of transition metals' compounds (d⁰ and d¹⁰ halides and oxides, metallocenes and two carbonyls), ωB97M-V is off by a mean of 0.22 eV (2.3%), which passes the limit of 5% that was set beforehand, as do its trends. It had no case like this one, so this counts as unchecked.", "On 23 measured adiabatic ionisation energies of transition metals' compounds (small oxides, carbonyls, Cp compounds and three monofluorides), ωB97M-V is off by a mean of 0.22 eV (2.9%), which passes the limit of 5% that was set beforehand, as do its trends. It had no case like this one, so this counts as unchecked.", "On 36 measured adiabatic electron affinities of transition metals' compounds (mostly oxides and carbonyls, with only two halides), ωB97M-V is off by a mean of 0.20 eV (9.8%), which passes the limit of 12% that was set beforehand, as do its trends. It had no case like this one, so this counts as unchecked.", "On 14 measured vertical detachment energies (two thirds of them of metal halides' closed-shell anions), ωB97M-V is off by a mean of 0.13 eV (2.7%), but that is too few to judge. It gave no value for 1 more. Its mean signed error is -2.0%, and its largest is 0.22 eV. Its differences between related molecules are 17% off, and 5 of the 5 that are clearly not zero have the right sign. The other methods' mean errors are PBE0-D3(BJ) 11.1% on 14, r²SCAN-D4 15.0% on 14, B2GP-PLYP-D3(BJ) 5.4% on 14, CCSD(T) 1.2% on 14.", "On 16 measured thresholds of dissociative ionisation (of halomethanes, three hydrides and three carbonyls), ωB97M-V is off by a mean of 0.25 eV (2.1%), which passes the limit of 3% that was set beforehand, as do its trends. It had no case like this one, so this counts as unchecked.", "Vertical affinities and the other thresholds have no check of their own."], "check_of_the_search": "120 of these molecules, of up to 25 atoms, were drawn at random and calculated again from other starts, with twice the search. Of 63 main-group ones, 59 kept their ionisation energies and adiabatic affinity within 0.05 eV (about 0.5% of an ionisation energy), and in 1 a value changed by over 0.2 eV or only one search found the ion. Of 57 with a transition metal, 54 kept their ionisation energies and adiabatic affinity within 0.05 eV (about 0.5% of an ionisation energy), and in none a value changed by over 0.2 eV or only one search found the ion.", "check_in_a_second_code": "Psi4 1.11 repeated ωB97M-V's single points for 56 small molecules drawn at random, from its own first guess and with no search for the electronic state. Of 99 adiabatic ionisation energies and affinities, 88 agree within 0.02 eV (about 0.2% of an ionisation energy, or 1% of an affinity), and 9 differ by over 0.1 eV. In 8 of those Psi4's total energies are the higher, as they would be if it stopped in a higher state. The median difference is 0.3 meV. ", "doubts": ["Some of these results are doubtful; see the notes after them."], "ionisation": {"vertical_ionisation_energy": {"eV": {"ωB97M-V": 13.07, "PBE0-D3(BJ)": 12.86, "r²SCAN-D4": 12.77, "B2GP-PLYP-D3(BJ)": 13.6, "CCSD(T)": 13.33}, "agreement": "They agree on its sign, and span 0.83 eV (6% of ωB97M-V's).", "of_which_eV": {"spin–orbit": 0.0}}, "adiabatic_ionisation_energy": {"the_ion_is": "rearranged", "eV": {"ωB97M-V": 9.96, "PBE0-D3(BJ)": 10.23, "r²SCAN-D4": 10.94, "B2GP-PLYP-D3(BJ)": 10.17, "CCSD(T)": 10.79}, "agreement": "They agree on its sign, and span 0.98 eV (10% of ωB97M-V's).", "of_which_eV": {"zero-point": 0.05, "spin–orbit": 0.0}}, "the_ion's_relaxation_from_the_neutral's_structure_in_ωB97M-V_eV": -3.16, "the_orbital_that_is_emptied_in_ωB97M-V": {"percent_on": {"F 2p": 54, "O 2p": 25, "Ru 4d": 19}, "rms_radius_Å": 1.7, "note": "One of the two states is a broken-symmetry singlet, which can make this orbital too local.", "without_that_electron_it_is_a": "doublet"}, "notes": ["RuO3F2⁺ has 1 new O–O contact at a bonding distance (1.26 Å).", "A spectrum is unlikely to show the adiabatic value, since that form is so unlike the neutral, and a barrier may lie between them.", "In the search's def2-SVP, the lowest form with the neutral's bonds is a doublet 2.0 eV higher, which may not be a minimum."]}, "attachment": {"vertical_electron_affinity": {"eV": {"ωB97M-V": 4.84, "PBE0-D3(BJ)": 4.67, "r²SCAN-D4": 4.21, "B2GP-PLYP-D3(BJ)": 4.13, "CCSD(T)": 4.46}, "agreement": "They agree on its sign, and span 0.71 eV (15% of ωB97M-V's).", "of_which_eV": {"spin–orbit": 0.04}}, "adiabatic_electron_affinity": {"eV": {"ωB97M-V": 5.11, "PBE0-D3(BJ)": 4.93, "r²SCAN-D4": 4.54, "B2GP-PLYP-D3(BJ)": 4.46, "CCSD(T)": 4.76}, "agreement": "They agree on its sign, and span 0.65 eV (13% of ωB97M-V's).", "of_which_eV": {"zero-point": 0.0, "spin–orbit": 0.02}}, "anion's_vertical_detachment_energy": {"eV": {"ωB97M-V": 5.35, "PBE0-D3(BJ)": 5.14, "r²SCAN-D4": 4.62, "B2GP-PLYP-D3(BJ)": 5.58, "CCSD(T)": 5.0}, "agreement": "They agree on its sign, and span 0.96 eV (18% of ωB97M-V's).", "of_which_eV": {"spin–orbit": 0.0}}, "the_ion's_relaxation_from_the_neutral's_structure_in_ωB97M-V_eV": -0.29, "the_extra_electron's_orbital_in_the_relaxed_anion_in_ωB97M-V": {"percent_on": {"Ru 4d": 54, "O 2p": 32, "F 2p": 13}, "rms_radius_Å": 1.4, "note": "One of the two states is a broken-symmetry singlet, which can make this orbital too local.", "without_that_electron_it_is_a": "singlet"}}, "breaking": {"a_threshold_is": "The least energy that an electron has to bring, for two parts at rest in their lowest forms. An ion can appear later than that, since no barrier or rate of breaking is calculated, and attachment happens only at the molecule's resonances, which aren't calculated either. A negative threshold means that the step gives out energy. To break a bond into neutrals or an ion pair, an electron usually has to excite the molecule first, which can take several eV more than the energy given. Only the breaks that are listed were calculated, and another, such as one within a ligand or the loss of H2 or HX, may need less.", "breaks": [{"parts": [{"species": "RuO2F2", "name": "difluorodioxoruthenium", "spins": {"RuO2F2": "singlet", "RuO2F2⁺": "doublet", "RuO2F2⁻": "doublet"}, "in_ωB97M-V_eV": {"adiabatic ionisation energy": 11.14, "adiabatic electron affinity": 3.56}}, {"species": "O", "name": "oxygen atom", "spins": {"O": "triplet", "O⁺": "quartet", "O⁻": "doublet"}, "in_ωB97M-V_eV": {"adiabatic ionisation energy": 13.79, "adiabatic electron affinity": 1.47}}], "thresholds": [{"bond dissociation energy at 0 K": "RuO3F2 → RuO2F2 + O", "eV": {"ωB97M-V": 1.44, "PBE0-D3(BJ)": 1.84, "r²SCAN-D4": 2.76, "B2GP-PLYP-D3(BJ)": 0.93, "CCSD(T)": 1.9}, "agreement": "They agree on its sign, and span 1.83 eV (127% of ωB97M-V's).", "of_which_eV": {"zero-point": -0.05, "spin–orbit": -0.01}}, {"dissociative ionisation": "e⁻ + RuO3F2 → RuO2F2⁺ + O + 2 e⁻", "eV": {"ωB97M-V": 12.58, "PBE0-D3(BJ)": 12.7, "r²SCAN-D4": 13.24, "B2GP-PLYP-D3(BJ)": 12.08, "CCSD(T)": 12.79}, "agreement": "They agree on its sign, and span 1.16 eV (9% of ωB97M-V's).", "of_which_eV": {"zero-point": -0.04, "spin–orbit": 0.0}, "dissociation_energy_of_RuO3F2⁺_into_these_in_ωB97M-V_eV": 2.62}, {"dissociative ionisation": "e⁻ + RuO3F2 → RuO2F2 + O⁺ + 2 e⁻", "eV": {"ωB97M-V": 15.23, "PBE0-D3(BJ)": 15.67, "r²SCAN-D4": 16.45, "B2GP-PLYP-D3(BJ)": 14.58, "CCSD(T)": 15.41}, "agreement": "They agree on its sign, and span 1.87 eV (12% of ωB97M-V's).", "of_which_eV": {"zero-point": -0.05, "spin–orbit": -0.01}, "dissociation_energy_of_RuO3F2⁺_into_these_in_ωB97M-V_eV": 5.27}, {"dissociative attachment": "e⁻ + RuO3F2 → RuO2F2⁻ + O", "eV": {"ωB97M-V": -2.12, "PBE0-D3(BJ)": -1.59, "r²SCAN-D4": -0.43, "B2GP-PLYP-D3(BJ)": -2.09, "CCSD(T)": -1.38}, "agreement": "They agree on its sign, and span 1.69 eV (80% of ωB97M-V's).", "of_which_eV": {"zero-point": -0.1, "spin–orbit": -0.02}, "dissociation_energy_of_RuO3F2⁻_into_these_in_ωB97M-V_eV": 2.99}, {"dissociative attachment": "e⁻ + RuO3F2 → RuO2F2 + O⁻", "eV": {"ωB97M-V": -0.03, "PBE0-D3(BJ)": 0.47, "r²SCAN-D4": 1.27, "B2GP-PLYP-D3(BJ)": -0.44, "CCSD(T)": 0.51}, "agreement": "They disagree on its sign, and span 1.71 eV.", "of_which_eV": {"zero-point": -0.05, "spin–orbit": -0.01}, "dissociation_energy_of_RuO3F2⁻_into_these_in_ωB97M-V_eV": 5.09}, {"ion pair": "e⁻ + RuO3F2 → RuO2F2⁺ + O⁻ + e⁻", "eV": {"ωB97M-V": 11.11, "PBE0-D3(BJ)": 11.33, "r²SCAN-D4": 11.75, "B2GP-PLYP-D3(BJ)": 10.7, "CCSD(T)": 11.4}, "agreement": "They agree on its sign, and span 1.05 eV (9% of ωB97M-V's).", "of_which_eV": {"zero-point": -0.04, "spin–orbit": 0.0}}]}, {"parts": [{"species": "RuO3F", "name": "fluorotrioxoruthenium", "spins": {"RuO3F": "doublet", "RuO3F⁺": "singlet", "RuO3F⁻": "triplet"}, "in_ωB97M-V_eV": {"adiabatic ionisation energy": 10.62, "adiabatic electron affinity": 3.7}}, {"species": "F", "name": "fluorine atom", "spins": {"F": "doublet", "F⁺": "triplet", "F⁻": "singlet"}, "in_ωB97M-V_eV": {"adiabatic ionisation energy": 17.43, "adiabatic electron affinity": 3.34}}], "thresholds": [{"bond dissociation energy at 0 K": "RuO3F2 → RuO3F + F", "eV": {"ωB97M-V": 1.64, "PBE0-D3(BJ)": 1.7, "r²SCAN-D4": 2.27, "B2GP-PLYP-D3(BJ)": 1.06, "CCSD(T)": 1.75}, "agreement": "They agree on its sign, and span 1.21 eV (74% of ωB97M-V's).", "of_which_eV": {"zero-point": -0.04, "spin–orbit": 0.0}}, {"dissociative ionisation": "e⁻ + RuO3F2 → RuO3F⁺ + F + 2 e⁻", "eV": {"ωB97M-V": 12.26, "PBE0-D3(BJ)": 12.16, "r²SCAN-D4": 12.37, "B2GP-PLYP-D3(BJ)": 10.14, "CCSD(T)": 11.76}, "agreement": "They agree on its sign, and span 2.23 eV (18% of ωB97M-V's).", "of_which_eV": {"zero-point": 0.01, "spin–orbit": 0.0}, "dissociation_energy_of_RuO3F2⁺_into_these_in_ωB97M-V_eV": 2.3}, {"dissociative ionisation": "e⁻ + RuO3F2 → RuO3F + F⁺ + 2 e⁻", "eV": {"ωB97M-V": 19.07, "PBE0-D3(BJ)": 19.13, "r²SCAN-D4": 19.8, "B2GP-PLYP-D3(BJ)": 18.43, "CCSD(T)": 19.08}, "agreement": "They agree on its sign, and span 1.37 eV (7% of ωB97M-V's).", "of_which_eV": {"zero-point": -0.04, "spin–orbit": 0.0}, "dissociation_energy_of_RuO3F2⁺_into_these_in_ωB97M-V_eV": 9.11}, {"dissociative attachment": "e⁻ + RuO3F2 → RuO3F⁻ + F", "eV": {"ωB97M-V": -2.07, "PBE0-D3(BJ)": -1.84, "r²SCAN-D4": -0.99, "B2GP-PLYP-D3(BJ)": -2.44, "CCSD(T)": -1.59}, "agreement": "They agree on its sign, and span 1.45 eV (70% of ωB97M-V's).", "of_which_eV": {"zero-point": -0.08, "spin–orbit": -0.01}, "dissociation_energy_of_RuO3F2⁻_into_these_in_ωB97M-V_eV": 3.04}, {"dissociative attachment": "e⁻ + RuO3F2 → RuO3F + F⁻", "eV": {"ωB97M-V": -1.7, "PBE0-D3(BJ)": -1.52, "r²SCAN-D4": -1.01, "B2GP-PLYP-D3(BJ)": -2.3, "CCSD(T)": -1.59}, "agreement": "They agree on its sign, and span 1.29 eV (76% of ωB97M-V's).", "of_which_eV": {"zero-point": -0.04, "spin–orbit": 0.0}, "dissociation_energy_of_RuO3F2⁻_into_these_in_ωB97M-V_eV": 3.41}, {"ion pair": "e⁻ + RuO3F2 → RuO3F⁺ + F⁻ + e⁻", "eV": {"ωB97M-V": 8.93, "PBE0-D3(BJ)": 8.94, "r²SCAN-D4": 9.08, "B2GP-PLYP-D3(BJ)": 6.79, "CCSD(T)": 8.42}, "agreement": "They agree on its sign, and span 2.29 eV (26% of ωB97M-V's).", "of_which_eV": {"zero-point": 0.01, "spin–orbit": 0.0}}]}], "notes": ["In ωB97M-V the lowest dissociative ionisation here is e⁻ + RuO3F2 → RuO3F⁺ + F + 2 e⁻, at 12.26 eV. It's the lowest in the other methods too.", "In ωB97M-V the lowest dissociative attachment here is e⁻ + RuO3F2 → RuO2F2⁻ + O, at -2.12 eV. Another is lower in PBE0-D3(BJ), r²SCAN-D4, B2GP-PLYP-D3(BJ) and CCSD(T)."]}, "structures": [{"species": "RuO3F2", "spin": "singlet", "⟨S²⟩_in_ωB97M-V": 0.54, "starts_relaxed": {"by the learned potential": 16, "by DFT": 7}, "in_ωB97X-D3(BJ)": {"parts": [{"part": "Ru", "count": 1, "Hirshfeld_charge_e": 1.04, "Hirshfeld_spin": 0.0}, {"part": "O", "count": 1, "distances_Å": {"Ru–O": 1.631}, "Hirshfeld_charge_e": -0.16, "Hirshfeld_spin": 0.0}, {"part": "O", "count": 1, "distances_Å": {"Ru–O": 1.685}, "Hirshfeld_charge_e": -0.15, "Hirshfeld_spin": -0.58}, {"part": "O", "count": 1, "distances_Å": {"Ru–O": 1.684}, "Hirshfeld_charge_e": -0.15, "Hirshfeld_spin": 0.57}, {"part": "F", "count": 2, "distances_Å": {"Ru–F": 1.887}, "Hirshfeld_charge_e": -0.28, "Hirshfeld_spin": 0.0}], "angles_degrees": {"F–Ru–F": [171], "F–Ru–O": [88, 94], "O–Ru–O": [118, 123]}, "zero_point_energy_eV": 0.35, "harmonic_wavenumbers_cm⁻¹": "106 212 290 328 328 347 347 592 647 682 693 1074", "atoms_Å": "Ru 0.000 0.000 0.000; O 0.186 1.072 -1.215; O 1.357 -0.832 0.551; O -1.541 -0.222 0.644; F -0.343 -1.461 -1.144; F 0.312 1.268 1.362"}}, {"species": "RuO3F2⁺", "spin": "doublet", "⟨S²⟩_in_ωB97M-V": 0.79, "starts_relaxed": {"by the learned potential": 21, "by DFT": 9}, "in_ωB97X-D3(BJ)": {"parts": [{"part": "Ru", "count": 1, "Hirshfeld_charge_e": 1.08, "Hirshfeld_spin": -0.1}, {"part": "O", "count": 1, "distances_Å": {"Ru–O": 1.573}, "Hirshfeld_charge_e": -0.02, "Hirshfeld_spin": -0.05}, {"part": "O", "count": 2, "distances_Å": {"Ru–O": 1.989}, "Hirshfeld_charge_e": 0.11, "Hirshfeld_spin": 0.58}, {"part": "F", "count": 2, "distances_Å": {"Ru–F": 1.807}, "Hirshfeld_charge_e": -0.14, "Hirshfeld_spin": -0.01}], "angles_degrees": {"F–Ru–F": [87], "F–Ru–O": [91, 113, 117], "O–Ru–O": [37, 125]}, "zero_point_energy_eV": 0.401, "harmonic_wavenumbers_cm⁻¹": "153 187 223 240 262 291 469 556 746 759 1214 1364", "atoms_Å": "Ru 0.000 0.000 0.000; O -1.040 0.558 1.040; O 0.486 0.881 -1.715; O -0.285 -0.084 -1.967; F 0.186 -1.796 0.071; F 1.710 0.120 0.570"}}, {"species": "RuO3F2⁻", "spin": "doublet", "⟨S²⟩_in_ωB97M-V": 1.0, "starts_relaxed": {"by the learned potential": 21, "by DFT": 8}, "in_ωB97X-D3(BJ)": {"parts": [{"part": "Ru", "count": 1, "Hirshfeld_charge_e": 0.82, "Hirshfeld_spin": 0.41}, {"part": "O", "count": 2, "distances_Å": {"Ru–O": 1.697}, "Hirshfeld_charge_e": -0.34, "Hirshfeld_spin": 0.48}, {"part": "O", "count": 1, "distances_Å": {"Ru–O": 1.672}, "Hirshfeld_charge_e": -0.32, "Hirshfeld_spin": -0.39}, {"part": "F", "count": 2, "distances_Å": {"Ru–F": 1.956}, "Hirshfeld_charge_e": -0.4, "Hirshfeld_spin": 0.01}], "angles_degrees": {"F–Ru–F": [179], "F–Ru–O": [89, 90], "O–Ru–O": [113, 124]}, "zero_point_energy_eV": 0.35, "harmonic_wavenumbers_cm⁻¹": "190 216 289 297 320 330 341 514 542 791 894 921", "atoms_Å": "Ru 0.000 0.000 0.000; O 0.134 1.092 -1.292; O 1.305 -0.801 0.673; O -1.599 -0.190 0.536; F -0.230 -1.480 -1.258; F 0.266 1.457 1.278"}}], "notes_on_the_results": {"doubts": ["ωB97M-V is 0.83 eV from CCSD(T) for the adiabatic ionisation energy (and over 0.35 eV for the adiabatic electron affinity, the vertical electron affinity and 6 thresholds), so the main value is unsure.", "CCSD(T) is unsure, since its triples move it by 0.96 eV for e⁻ + RuO3F2 → RuO2F2⁻ + O (and over 0.6 eV for 3 more thresholds).", "The double hybrid lies 2.14 eV outside the other functionals' range for e⁻ + RuO3F2 → RuO3F⁺ + F⁻ + e⁻ (and over 0.6 eV for 3 more thresholds). Either side may be wrong, as where one determinant describes a species badly.", "In ωB97M-V, RuO3F2 is a mixture of spins (⟨S²⟩ is 0.54, against 0.00 for a pure singlet), and no energy is corrected for that.", "In the reference determinant of CCSD(T), RuO3F2⁺ is a mixture of spins (⟨S²⟩ is 0.91, against 0.75 for a pure doublet), which makes CCSD(T) and B2GP-PLYP-D3(BJ) less sure.", "In ωB97M-V, RuO3F2⁻ is a mixture of spins (⟨S²⟩ is 1.00, against 0.75 for a pure doublet), and no energy is corrected for that.", "In the reference determinant of B2GP-PLYP-D3(BJ), RuO2F2⁺ is a mixture of spins (⟨S²⟩ is 1.02, against 0.75 for a pure doublet), which makes B2GP-PLYP-D3(BJ) less sure.", "In ωB97M-V, RuO3F2⁺ at the neutral's structure is a mixture of spins (⟨S²⟩ is 1.35, against 0.75 for a pure doublet), and no energy is corrected for that.", "In the reference determinant of CCSD(T), RuO3F2⁻ at the neutral's structure is a mixture of spins (⟨S²⟩ is 1.20, against 0.75 for a pure doublet), which makes CCSD(T) and B2GP-PLYP-D3(BJ) less sure.", "In ωB97M-V, RuO3F2 at the anion's structure is a mixture of spins (⟨S²⟩ is 0.60, against 0.00 for a pure singlet), and no energy is corrected for that."]}, "run_times": ["search over shapes, conformers and spins, with the learned potential OrbMol-v2, 3 runs (5 to 6 atoms): 14 to 21 s each on 4 vCPUs (AMD EPYC).", "ωB97X-D3(BJ) relaxations of a neutral species, with its vibrations, and its single points in four functionals and with spin–orbit coupling, and its ions at that structure, its Hartree–Fock orbitals and its dipole in small fields, in PySCF, 5 runs (1 to 6 atoms): 14 to 1,526 s each on 4 vCPUs (AMD EPYC).", "CCSD(T) in a quadruple-zeta basis, in PySCF, 6 runs (6 atoms): 944 to 3,807 s each on 32 vCPUs (AMD EPYC).", "search over the ions' shapes, conformers and spins, with the learned potential OrbMol-v2, 3 runs (5 to 6 atoms): 28 to 42 s each on 4 vCPUs (AMD EPYC).", "ωB97X-D3(BJ) relaxations of a cation, with its vibrations, and its single points in four functionals and with spin–orbit coupling, in PySCF, 5 runs (1 to 6 atoms): 7 to 1,423 s each on 4 vCPUs (AMD EPYC).", "ωB97X-D3(BJ) relaxations of an anion, with its vibrations, and its single points in four functionals and with spin–orbit coupling, in PySCF, 5 runs (1 to 6 atoms): 10 to 1,590 s each on 4 vCPUs (AMD EPYC, Intel Xeon).", "CCSD(T) in a quadruple-zeta basis, in PySCF, 12 runs (5 atoms): 182 to 3,080 s each on 16 vCPUs (AMD EPYC, Intel Xeon).", "CCSD(T) in a quadruple-zeta basis, in PySCF, 6 runs (1 atoms): 5 to 10 s each on 4 vCPUs (AMD EPYC).", "a repeat of two charges' ωB97M-V single points, for the orbital between them, in PySCF, 3 runs (6 atoms): 150 to 320 s each on 4 vCPUs (Intel Xeon)."]}